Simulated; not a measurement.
{"formula": "FeIF3", "space_group": "P2_1/c", "property": "magnetic ground state among collinear orders", "method": {"name": "r²SCAN+U (U = 2.5 eV on Fe)", "program": "dft", "known_error": "On oxides and halides with a U in our tests, it told rightly whether a magnet has a net moment or is an antiferromagnet in 158 of 184, missed measured ordered moments by 0.3 μB on average, and gave an order to 10 of 11 that really have none. Its competing phases and elements may have used any of our builds. Put on one zero, their energies agreed within 0.13 meV per atom in nine of ten, but about one magnetic run in fifty ended in another state."}, "notes": ["The moments are spins alone, and a site's is that within a sphere whose radius is about 0.4 of its atom's shortest bond.", "A label such as F3 counts that element's sites, in the structure's order.", "The values with spin–orbit coupling rest on a further run, with no atom moved and the spins started along c. All the others leave it out.", "In our tests on five chlorides and bromides, the gap in r²SCAN with a U was up to 1.5 eV too narrow. We have tested no fluoride, whose gap may be several eV too narrow."], "caution": "Some of these results are doubtful; see the notes after them.", "values": {"magnetic_order": "antiferromagnetic", "kind_of_order_is_decided_in_this_method": true, "net_moment_μB_per_formula_unit": 0.0, "site_moments_μB": {"Fe": [3.88, -3.88], "I": [0.03, -0.03], "F3": [0.2, -0.2]}, "with_spin_orbit": {"sizes_of_spin_moments_μB": {"Fe": 3.87, "F": {"from": 0.0, "to": 0.2}}}, "without_it_on_the_same_k_points": {"sizes_of_spin_moments_μB": {"Fe": 3.88, "F": {"from": 0.0, "to": 0.2}}}, "list_of_orders": [{"order": "the ground state's order (spins opposed in all of the Fe–Fe pairs at 3.07 Å, all at 3.84 Å and all at 7.09 Å)", "energy_meV_per_magnetic_atom": -61}, {"order": "spins opposed in all of the Fe–Fe pairs at 3.07 Å, all at 3.84 Å and none at 7.09 Å", "energy_meV_per_magnetic_atom": -59}, {"order": "spins opposed in none of the Fe–Fe pairs at 3.07 Å, all at 3.84 Å and none at 7.09 Å", "energy_meV_per_magnetic_atom": -55}, {"order": "spins opposed in all of the Fe–Fe pairs at 3.07 Å, half at 3.84 Å and all at 7.09 Å", "energy_meV_per_magnetic_atom": -32}, {"order": "parallel spins", "energy_meV_per_magnetic_atom": 0}]}, "structure": {"cell": {"a": 8.414, "b": 5.697, "c": 11.135, "beta": 126.17}, "sites": [["Fe", "4e", 0.0319, 0.0118, 0.1504], ["I", "4e", 0.4286, 0.0181, 0.0811], ["F", "4e", 0.0085, 0.7141, 0.508], ["F", "4e", 0.0117, 0.7337, 0.7591], ["F", "4e", 0.297, 0.029, 0.2611]], "relaxed_in": "r²SCAN+U (U = 2.5 eV on Fe)", "starting_structure": "a calculated one from the Alexandria database"}, "ground_state": {"method": "r²SCAN+U", "program": "dft", "energy_above_hull_meV_per_atom": 173}, "notes_on_the_results": {"notes": ["By their coarse meshes of k-points, the list's energies can be several meV off.", "Spins are opposed in all of the Fe–Fe pairs at 3.07 Å and in all at 3.84 Å. The spins form alternating (1 0 −2) layers, 2.6 to 3.0 Å apart. The pairs that F bridges at over 140° are Fe–F–Fe at 3.84 Å (174°), all opposed.", "This is the lowest state found from 23 collinear starts. The list's distances and energies, per Fe, are from rougher runs with fewer k-points, on one structure close to the final one. With the two compared states relaxed and with the full k-points, this state lies 58 meV per Fe below parallel spins. The list leaves out further states, from −6.6 up."]}}